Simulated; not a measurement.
{"fragment": "CH2OH", "formula": "CH3O", "covered_by": "Me-amd*, 4 in the cell, or 2.5 a nm²", "abbreviations": {"Me-amd": "N,N'-dimethylacetamidinate, C4H9N2"}, "face": "Ir(111)", "about": "Part of a network of reactions for the thermal atomic layer deposition of Ir on itself. The slab was cut from the crystal at rev-vdW-DF2's lattice (a = 3.859 Å), and is 11.1 Å thick, with its lowest 67% of atoms held. In rev-vdW-DF2's tests of this slab with Cl, CO and an adatom, a finer k-mesh than the energies' moved an energy of adsorption by up to 0.02 eV (1.0%), a wider cell (where the site was the same) by 0.05 eV (2.3%), and more held layers by 0.06 eV (2.9%), where the percentages are of those energies' mean size.", "method": "Plane-wave PAW DFT in our DFT code. rev-vdW-DF2 made the structures and vibrations, from starts that learned potentials proposed, and r²SCAN+rVV10, optB88-vdW and RPBE are single points on those structures. optB88-vdW is close kin to rev-vdW-DF2, so their agreement shows little. RPBE has no dispersion, so it binds large fragments too weakly, to the slab and to each other. A star marks what is adsorbed. Energies are electronic, with no zero-point energy unless they say so. PET-MAD ran with D3 dispersion. The slab is Ir150, with its lowest 100 atoms held, in a cell of 1.61 nm² by 30 Å, with a dipole correction. Its k-mesh is 2×2 shifted for structures and 3×3 shifted for energies, which are extrapolated from a Gaussian smearing of 0.2 eV. Each energy had a search for lower electronic states. rev-vdW-DF2's also tested for a magnet, and the other methods have spin only where it found one. In a bond or a structure the slab's atoms are marked (s) and the layer's (l), and z is from the slab's highest atom under the layer alone. Atoms count as bonded within 1.22 times the sum of their covalent radii plus 0.1 Å, and hollows of different stacking aren't told apart. Wavenumbers are with the slab held still, so by the reduced mass the stretch of a bond to one of its atoms is too low, by up to about half where that atom is much the lighter. The layer is held still too, so the stretch of a heavy atom's bond to one of its light atoms can be several times too low. The layer's copies are spectators, and whatever the equation names is added to them. Every structure has that same count, which stay whole on the slab but are arranged anew, and its energy is taken against the layer alone, as its own search arranged it, which needn't be the lowest way. What is added can squeeze the spectators into the rest of a small cell, which can cost more than on a wide face at this coverage. Only a metal atom that is added, bare or in a complex, may bond to spectators, and not if one of its ligands is their like. Any other bond to one counts as another species, and so as another step. Whether such a layer would form, or last at a process's temperature, isn't tested here.", "the_layer_alone_in_rev-vdW-DF2": {"copies_by_their_bonds": {"N to 1 Ir (×2)": 4}}, "known_errors": ["Against 9 binding energies of H, O and small molecules on Ru, Rh and Ir, derived from measurements, the mean absolute error was 0.33 eV (29% of the mean size) in rev-vdW-DF2, 0.49 (43%) in r²SCAN+rVV10, 0.33 (29%) in optB88-vdW and 0.29 (25%) in RPBE. In rev-vdW-DF2, all of them were too strong. RPBE's error is mostly that of NH₃ and two alkanes, which it binds too weakly or not at all. In rev-vdW-DF2, 7 differences between them of over 0.2 eV (0.61 on average) were 25% off, and 100% had the right sign. So rev-vdW-DF2 missed our pass mark (0.2 eV and 25%, with differences under 50% off and 85% right in sign). Trends between faces are barely tested. No measured case had a halogen, a precursor or a large ligand, or was on Mo or a compound.", "That check is of clean faces. Among spectators only two values were checked, water's binding among O on Ru and CO's barrier to burning among O on Rh (with 0.44 of a layer, against the measured 0.5), and the mean absolute error was 0.18 eV (20% of the mean size) in rev-vdW-DF2, 0.33 (37%) in r²SCAN+rVV10, 0.18 (21%) in optB88-vdW and 0.27 (30%) in RPBE. These are too few for a pass.", "A lower arrangement may exist. A fragment that is no step's reactant has seldom had such a start.", "Of 161 random states and tops on covered faces, a search twice as long from another seed found one lower by over 0.1 eV for 29 (18%), by 1.12 eV at most, and only a higher one for 25. It found one for 1 of the 2 that had none.", "In 14 random cases with no spin in the narrower cells, VASP's r²SCAN+rVV10 gave the saddles' heights over their two ends within 0.008 eV of this program's on average (1.0% of their mean size), and 0.04 eV at worst."], "search": "The learned potential PET-MAD relaxed 73 starts, and then 32 changes to the lowest. Some were set aside, as a spectator broke up (6 starts); it broke up (1 start). Another learned potential relaxed the lowest again. DFT relaxed 4 of the proposed structures.", "reaction": "CH4(g) + H2O(g) → CH2OH* + 1.5 H2(g)", "its_energy_eV": {"covered": {"rev-vdW-DF2": 0.91, "r²SCAN+rVV10": 0.88, "optB88-vdW": 0.86, "RPBE": 1.89, "range": "1.03 eV, 91% of their mean size (0.05 eV without RPBE)", "signs": "agree"}, "clean": {"rev-vdW-DF2": 0.74, "r²SCAN+rVV10": 0.68, "optB88-vdW": 0.73, "RPBE": 1.61}}, "rise_from_the_clean_face_eV": {"rev-vdW-DF2": 0.17, "r²SCAN+rVV10": 0.2, "optB88-vdW": 0.12, "RPBE": 0.28, "range": "0.16 eV, 83% of their mean size (0.08 eV without RPBE)", "signs": "agree"}, "in_rev-vdW-DF2": {"bonded": "C to 1 Ir; O to 1 Ir", "bonded_on_the_clean_face": "C to 1 Ir; O to 1 Ir", "bonds_to_the_slab_Å": {"C1–Ir(s)": [2.09], "O4–Ir(s)": [2.28]}, "own_bonds_Å": {"C1–H2": 1.1, "C1–H3": 1.1, "C1–O4": 1.48, "O4–H5": 0.99}, "bader_charge_e": -0.16, "bader_charges_e": {"C1": 0.26, "H2": 0.01, "H3": 0.02, "O4": -1.01, "H5": 0.56}, "work_function_eV": {"the_layer_alone": 3.1, "with_it": 3.01}, "wavenumbers_cm-1": "142 159 189 304 546 668 710 797 1042 1147 1245 1388 2935 3010 3410", "to_the_nearest_spectators_Å": ["H5–N(l) 2.16", "H3–N(l) 2.43", "H2–H(l) 2.89"], "structure_Å": "C1 0.00 0.00 1.99; H2 -0.68 -0.72 2.48; H3 0.95 0.08 2.54; O4 -0.69 1.31 2.09; H5 -0.01 2.02 2.19; Ir(s) 0.31 -0.50 -0.01; Ir(s) -1.05 1.78 -0.11; N(l) 0.18 4.16 2.07; N(l) 3.16 -0.82 2.04; H(l) -3.42 -0.03 3.09"}, "notes": ["Some of the clean face's values are from a cell of another width."], "run_times": ["a search for a fragment's layers with the learned potential PET-MAD (270 atoms): 10,262 s on 16 vCPUs (AMD EPYC).", "anneals by molecular dynamics, and relaxations with a learned potential, and not DFT (210 atoms): 48 s on one shared H100.", "relaxations with a learned potential, and not DFT, 2 runs (210 to 215 atoms): 1 to 4 s each on one shared H100.", "rev-vdW-DF2 relaxation of a slab in our DFT code, 8 runs (210 to 215 atoms): 426 to 1,260 s each on 16 vCPUs (AMD EPYC, Intel Xeon).", "rev-vdW-DF2 single point on a slab in our DFT code, with a search for lower electronic states, 3 runs (210 to 215 atoms): 1,047 to 1,210 s each on 32 vCPUs (AMD EPYC, Intel Xeon).", "a search for a fragment's poses with the learned potential PET-MAD (155 atoms): 432 s on 16 vCPUs (Intel Xeon).", "a search for a fragment's poses among spectators with the learned potential PET-MAD (215 atoms): 1,166 s on 16 vCPUs (AMD EPYC).", "r²SCAN+rVV10 single point on a slab in our DFT code, with a search for lower electronic states, 2 runs (210 to 215 atoms): 612 to 831 s each on 32 vCPUs (AMD EPYC, Intel Xeon).", "optB88-vdW single point on a slab in our DFT code, with a search for lower electronic states, 2 runs (210 to 215 atoms): 136 to 194 s each on 32 vCPUs (AMD EPYC, Intel Xeon).", "RPBE single point on a slab in our DFT code, with a search for lower electronic states, 2 runs (210 to 215 atoms): 159 to 217 s each on 32 vCPUs (AMD EPYC, Intel Xeon).", "rev-vdW-DF2 single point on a slab in our DFT code, with a search for lower electronic states (210 atoms): 254 s on 16 vCPUs (Intel Xeon).", "rev-vdW-DF2 force constants of an adsorbate by finite differences in our DFT code (215 atoms): 5,572 s on 16 vCPUs (Intel Xeon)."]}